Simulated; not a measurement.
{"conductor": "NiAl (CsCl type)", "boundary": "Σ5 (310)[001] symmetric tilt boundary", "disorientation_deg": 36.9, "guest": "B as an interstitial", "series": ["The resistance that guests add to the Σ5 (310)[001] symmetric tilt boundary of NiAl (CsCl type)", "The resistance that B adds to conductors' grain boundaries"], "method": "Landauer transmission at zero bias between two semi-infinite perfect crystals, from plane-wave PAW DFT in our DFT code, in r²SCAN, PBEsol and LAK (the meta-GGA of Lebeda, Aschebrock and Kümmel), all on one structure. The junction's potential comes from a slab of 111 atoms, with about 15 Å or more of each crystal, k-points that span 38 Å or more, a Gaussian smearing of 0.1 eV and no search for lower electronic states. The program then solved that slab again with Fermi–Dirac occupations at 300 K, on k-points that it chose for an error of 1% in the resistance (280 inequivalent ones in r²SCAN, where the table of runs counts the first run's). Each crystal's potential comes from a bulk run of its own. The plane waves fade out smoothly around 480 eV in r²SCAN, 360 eV in PBEsol and 570 eV in LAK. The conductance per area, G, is averaged over the electrons' energies at 300 K, with the atoms at rest, and is summed over 1,140 inequivalent k-points in r²SCAN, which the program refined. With G₁ and G₂ the perfect crystals' ballistic conductances, the specific resistance is 1/G − (1/G₁ + 1/G₂)/2, a formula that takes the arriving electrons' directions to be randomised. 1 fΩ m² is 10⁻¹⁵ Ω m². Those sizes and methods are of the cell with 3.86 guests per nm². The clean boundary has the same cutoffs, in its own repeat.", "structure_found_by": "The clean boundary is flat, ordered and at 0 K. 664 trials on interatomic potentials, ranked by the learned potential PET-MAD, proposed its forms, at the crystal's own composition. r²SCAN relaxed the best in a periodic bicrystal, whose boundaries are about 13 Å apart, and this is the lowest that ended soundly, or the simplest that ties with it. It was then set between two perfect crystals at r²SCAN's lattice, which were held at the offset of that bicrystal's grains, and r²SCAN relaxed the 19 Å between them again, in a slab with about 7 Å or more of each. At 1.29 guests per nm², a learned potential proposed the guest's sites, r²SCAN relaxed 3 of them, and the lowest sound one was taken. Each denser cell starts from that site in a smaller repeat, with no new search, so it needn't be the lowest form at its coverage, and whether it would form wasn't calculated. Every cell was relaxed as a bicrystal with guests at one of its two boundaries, whose grains could part and slide, and then between perfect crystals as the clean one was. The guests are an ordered array, and not a random one. The dilute guest had no moment over 0.1 μB, so no cell has spin.", "tests": "On 15 ordered grain boundaries in 11 conductors, 25 Å of each crystal in the slab changed the resistance by at most 0.5%. Relaxing a region about 10 Å thicker around each of those boundaries changed its resistance by at most 2%. As a second code, SIESTA with TBtrans repeated 200 of our smaller ordered boundaries in PBEsol, on the same structures and by the same formula. Of those, 95 had a guest, and 183 were drawn at random. It gave no result on 2 more. Our DFT code's whole resistance differed from SIESTA's by a median 1.3%, and by at most 20%. In seven null tests, in which the guest was the host's own atom in a shaken supercell, the resistance came within 1.5% of the clean boundary's, and our margin for a real change is twice that. Without the refined run, what the guests add in the main method moved by a median 0.2% of the clean boundary's resistance, and by at most 3%, in 51 cells of 19 cases. A null test at copper's coherent twin was then 3.6% off, so without that run the margin is 7% at a boundary that reflects under a tenth.", "lab_check": "We found no usable measurement of what a known amount of an impurity adds to a boundary's resistance. On elemental metals' clean boundaries this method missed its lab check, as in earlier studies, since real polycrystals resisted up to several times as much.", "the_dilute_site": {"about": "In r²SCAN, PBEsol and RPBE, on r²SCAN's structures, scaled to each method's lattice, at a fixed length and at 0 K. A negative energy favours the boundary over the guest's lowest such site in the bulk. In 20 tests, twice the area moved such an energy by about 0.04 eV on average (3 to 6% of the mean size), and by 0.2 eV at most. The lab check above isn't of these energies.", "sort": "an added atom", "distance_from_the_boundary's_plane_A": 0.0, "segregation_energy_eV": {"r²SCAN": -3.61, "PBEsol": -3.53, "RPBE": -3.1}}, "by_coverage": [{"guests_per_nm2": 1.29, "guests'_spacing_along_their_rows_and_between_those_A": [8.6, 9.0], "results": {"r²SCAN": {"specific_resistance_fOhm_m2": 0.616, "conductance_per_fOhm_m2": 0.6193, "perfect_crystal's_ballistic_conductance_per_fOhm_m2": 1.0, "percent_of_channels_reflected": 38.1, "program's_estimate_of_the_k_sum's_error_in_the_conductance_percent": 0.7}, "PBEsol": {"specific_resistance_fOhm_m2": 0.596, "conductance_per_fOhm_m2": 0.629, "perfect_crystal's_ballistic_conductance_per_fOhm_m2": 1.01, "percent_of_channels_reflected": 37.5, "program's_estimate_of_the_k_sum's_error_in_the_conductance_percent": 0.8}, "LAK": {"specific_resistance_fOhm_m2": 0.641, "conductance_per_fOhm_m2": 0.6085, "perfect_crystal's_ballistic_conductance_per_fOhm_m2": 0.998, "percent_of_channels_reflected": 39.0, "program's_estimate_of_the_k_sum's_error_in_the_conductance_percent": 0.8}}, "clean_boundary's_specific_resistance_fOhm_m2": {"r²SCAN": 0.574, "PBEsol": 0.556, "LAK": 0.594}, "added_resistance_fOhm_m2": {"r²SCAN": 0.042, "PBEsol": 0.04, "LAK": 0.047}, "added_as_percent_of_the_clean": {"r²SCAN": 7, "PBEsol": 7, "LAK": 8}, "agreement": "All 3 methods with a value have it raise the resistance, by 7% to 8%.", "in_r²SCAN": {"guest's_neighbours_within_1.25_times_its_shortest_bonds_A": {"Ni": [2.07, 2.07, 2.07, 2.07, 2.16, 2.16], "Al": [2.25, 2.25]}, "widening_over_the_clean_boundary_A": 0.06, "grains'_slide_from_the_start_A": 0.0, "largest_change_in_a_distance_under_3.5_A_from_the_start_A": 0.02, "guest's_Bader_charge_e": "left out, as the program doubted its basins"}}, {"guests_per_nm2": 3.86, "guests'_spacing_along_their_rows_and_between_those_A": [2.9, 9.0], "results": {"r²SCAN": {"specific_resistance_fOhm_m2": 0.838, "conductance_per_fOhm_m2": 0.5446, "perfect_crystal's_ballistic_conductance_per_fOhm_m2": 1.0, "percent_of_channels_reflected": 45.6, "program's_estimate_of_the_k_sum's_error_in_the_conductance_percent": 0.7}, "PBEsol": {"specific_resistance_fOhm_m2": 0.812, "conductance_per_fOhm_m2": 0.5537, "perfect_crystal's_ballistic_conductance_per_fOhm_m2": 1.01, "percent_of_channels_reflected": 45.0, "program's_estimate_of_the_k_sum's_error_in_the_conductance_percent": 0.7}, "LAK": {"specific_resistance_fOhm_m2": 0.858, "conductance_per_fOhm_m2": 0.5376, "perfect_crystal's_ballistic_conductance_per_fOhm_m2": 0.998, "percent_of_channels_reflected": 46.1, "program's_estimate_of_the_k_sum's_error_in_the_conductance_percent": 0.6}}, "clean_boundary's_specific_resistance_fOhm_m2": {"r²SCAN": 0.574, "PBEsol": 0.556, "LAK": 0.594}, "added_resistance_fOhm_m2": {"r²SCAN": 0.263, "PBEsol": 0.256, "LAK": 0.264}, "added_as_percent_of_the_clean": {"r²SCAN": 46, "PBEsol": 46, "LAK": 44}, "agreement": "All 3 methods with a value have it raise the resistance, by 44% to 46%.", "in_r²SCAN": {"guest's_neighbours_within_1.25_times_its_shortest_bonds_A": {"Ni": [2.06, 2.06, 2.06, 2.06, 2.16, 2.16], "Al": [2.32, 2.32]}, "widening_over_the_clean_boundary_A": 0.15, "grains'_slide_from_the_start_A": 0.01, "largest_change_in_a_distance_under_3.5_A_from_the_start_A": 0.15, "guest's_Bader_charge_e": "left out, as the program doubted its basins"}}], "the_boundary": {"about": "In r²SCAN, for the clean boundary in the periodic bicrystal. A bond joins unlike atoms within 3.1 Å. An atom is disturbed if its neighbours lie, as a root mean square, over a tenth of the shortest bond from their places in either grain.", "lattice_constants_A": [2.864, 2.864, 2.864], "energy_J_m2": 1.22, "excess_volume_A3_per_A2": 0.39, "repeat's_area_A2": 25.9, "the_boundary's_plane_is": "a mirror", "disturbed_atoms_per_nm2": 38.6, "net_bonds_missing_per_nm2": 15.4, "shortest_distances_A": {"bicrystal": {"Al–Al": 2.55, "Al–Ni": 2.41, "Ni–Ni": 2.36}, "bulk": {"Al–Al": 2.86, "Al–Ni": 2.48, "Ni–Ni": 2.86}}}, "structure_at_3.86_guests_per_nm2": {"guest's_place_among_the_atoms_between_counted_from_0": 22, "repeat_in_the_plane_A": [[2.8638, 0.0, 0.0], [0.0, 9.056, 0.0]], "lower_crystal": {"fills_the_heights_below_A": 3.353, "vectors_A": [[2.8638, 0.0, 0.0], [0.0, 9.056, 0.0], [0.0, -2.7168, 0.9056]], "atoms_A": [["Ni", 0.001, 5.425, 4.712], ["Al", 1.433, 4.519, 6.523]]}, "atoms_between_A": [["Al", 1.433, 3.615, 3.809], ["Ni", 0.001, 8.14, 3.798], ["Al", 1.433, 0.902, 4.704], ["Ni", 0.001, 5.426, 4.72], ["Al", 1.433, 7.234, 5.615], ["Ni", 0.001, 2.707, 5.621], ["Ni", 0.001, -0.001, 6.498], ["Al", 1.433, 4.516, 6.526], ["Ni", 0.002, 6.324, 7.436], ["Al", 1.433, 1.803, 7.431], ["Al", 1.433, 8.161, 8.302], ["Ni", 0.001, 3.611, 8.349], ["Al", 1.433, 5.4, 9.255], ["Ni", 0.002, 0.917, 9.257], ["Ni", 0.002, 7.235, 10.067], ["Al", 1.433, 2.73, 10.158], ["Al", 1.433, 9.012, 11.029], ["Ni", 0.002, 4.49, 11.145], ["Al", 1.433, 6.397, 11.851], ["Ni", 0.002, 1.765, 11.939], ["Al", 1.434, 3.633, 13.148], ["Ni", 0.002, 8.344, 13.148], ["B", 1.434, 0.901, 13.148], ["Ni", 0.002, 1.765, 14.357], ["Al", 1.434, 6.398, 14.445], ["Ni", 0.002, 4.49, 15.151], ["Al", 1.434, 9.013, 15.267], ["Al", 1.434, 2.731, 16.137], ["Ni", 0.002, 7.235, 16.229], ["Ni", 0.002, 0.918, 17.039], ["Al", 1.434, 5.4, 17.041], ["Ni", 0.002, 3.612, 17.946], ["Al", 1.434, 8.162, 17.994], ["Al", 1.434, 1.804, 18.865], ["Ni", 0.002, 6.325, 18.86], ["Al", 1.434, 4.518, 19.77], ["Ni", 0.002, 0.001, 19.798], ["Al", 1.434, 7.236, 20.68], ["Ni", 0.002, 2.709, 20.675], ["Al", 1.434, 0.904, 21.592], ["Ni", 0.002, 5.428, 21.576], ["Al", 1.434, 3.617, 22.486], ["Ni", 0.002, 8.142, 22.498]], "upper_crystal": {"fills_the_heights_above_A": 22.943, "vectors_A": [[-2.8638, 0.0, 0.0], [0.0, -9.056, 0.0], [0.0, 2.7168, 0.9056]], "atoms_A": [["Ni", 2.866, 3.616, 17.962], ["Al", 1.434, 4.521, 19.773]]}}, "run_times": ["r²SCAN relaxation between two leads, in our DFT code, 3 runs (74 to 217 atoms): 13 to 21 s each on one H200.", "r²SCAN relaxation of a bicrystal and its third vector, in our DFT code, 2 runs (168 to 169 atoms): 9 to 12 s each on one H200.", "r²SCAN transmission in our DFT code, 3 runs (110 to 325 atoms): 114 to 3,379 s each on one H200.", "PBEsol transmission in our DFT code, 3 runs (110 to 325 atoms): 79 to 1,814 s each on one H200.", "LAK transmission in our DFT code, 3 runs (110 to 325 atoms): 125 to 4,304 s each on one H200.", "r²SCAN relaxation of a bicrystal and its third vector, in our DFT code, 2 runs (56 to 57 atoms): 21 to 44 s each on 16 vCPUs (AMD EPYC)."]}